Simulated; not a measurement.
{"formula": "Zr3TiO8", "space_group": "I-42m", "property": "phonon spectrum", "method": {"name": "harmonic phonons by finite displacements in r²SCAN", "program": "Our DFT code for the forces and phonopy 4.13 for the interpolation, with our own scripts for the force constants and sums", "known_error": "In our tests of r²SCAN, 11 of 136 crystals with a measured structure had an imaginary mode, and in 7 crystals whose lowest mode was at 20i to 73i cm⁻¹, VASP's lay within 9 cm⁻¹ of it."}, "notes": ["The LO–TO splitting is from Born charges and ε∞ found by perturbation theory in our DFT code with r²SCAN.", "The optical frequencies at Γ are without the shift of the longitudinal modes.", "The zone's boundary is listed only where a wave doubles the cell.", "A negative frequency is an imaginary one.", "Wavevectors q are in the reciprocal axes of the conventional cell.", "The remaining notes are on the crystal's structure and ground state.", "In a wide-gap oxide of Ti, V, Nb, Ta, Mo or W, the gap in r²SCAN is typically 0 to 15% below the measured edge of absorption, by our tests."], "caution": "Some of these results are doubtful; see the notes after them.", "values": {"has_imaginary_modes": true, "most_imaginary_frequency_cm-1": -18, "most_imaginary_at": "q = (1/3, 0, 0)", "highest_frequency_cm-1": 799, "optical_frequencies_at_gamma_cm-1": [103, 103, 108, 148, 166, 166, 168, 233, 242, 242, 260, 260, 287, 298, 307, 320, 382, 382, 428, 428, 460, 489, 489, 522, 522, 529, 592, 647, 680, 684, 684, 710, 747], "highest_longitudinal_frequency_at_gamma_cm-1": 799, "frequencies_at_zone_boundary_cm-1": {"q = (1/2, 0, 1/2)": [29, 108, 132, 132, 168, 172, 189, 191, 200, 207, 229, 240, 240, 262, 268, 275, 298, 327, 346, 376, 388, 414, 426, 456, 497, 512, 529, 535, 562, 575, 618, 646, 721, 726, 757, 794], "q = (0, 0, 1)": [42, 42, 66, 66, 91, 138, 138, 155, 210, 214, 214, 219, 233, 233, 246, 271, 290, 303, 366, 366, 426, 426, 454, 470, 508, 508, 541, 541, 577, 578, 667, 685, 685, 718, 738, 757], "q = (1/2, 1/2, 0)": [102, 111, 121, 129, 150, 163, 171, 189, 208, 242, 248, 254, 259, 281, 282, 302, 330, 351, 362, 374, 395, 409, 428, 448, 505, 527, 545, 561, 561, 565, 569, 573, 724, 739, 749, 758]}, "dispersion_cm-1": {"(ζ, 0, 0)": {"ζ = 0": [0, 0, 0, 103, 108, 141, 148, 166, 168, 188, 233, 242, 244, 260, 287, 293, 298, 307, 320, 382, 417, 428, 437, 460, 489, 489, 522, 529, 592, 647, 672, 680, 684, 710, 747, 799], "ζ = 1/4*": [-20, 40, 113, 137, 139, 153, 157, 182, 190, 212, 219, 237, 248, 264, 273, 282, 294, 306, 321, 386, 408, 429, 437, 456, 490, 495, 519, 535, 586, 599, 653, 675, 691, 731, 749, 798], "ζ = 1/2": [7, 87, 119, 138, 166, 178, 180, 198, 209, 212, 228, 236, 237, 252, 278, 281, 292, 323, 330, 378, 399, 426, 443, 462, 481, 499, 520, 550, 554, 580, 610, 661, 693, 748, 756, 793], "ζ = 1": [42, 42, 66, 66, 91, 138, 138, 155, 210, 214, 214, 219, 233, 233, 246, 271, 290, 303, 366, 366, 426, 426, 454, 470, 508, 508, 541, 541, 577, 578, 667, 685, 685, 718, 738, 757]}, "(ζ, ζ, 0)": {"ζ = 0": [0, 0, 0, 103, 108, 141, 148, 166, 168, 188, 233, 242, 244, 260, 287, 293, 298, 307, 320, 382, 417, 428, 437, 460, 489, 489, 522, 529, 592, 647, 672, 680, 684, 710, 747, 799], "ζ = 1/4": [63, 83, 114, 131, 141, 176, 188, 193, 194, 205, 219, 244, 266, 267, 269, 296, 300, 315, 320, 386, 410, 414, 417, 469, 497, 502, 531, 532, 579, 583, 635, 641, 703, 734, 750, 790], "ζ = 1/2": [102, 111, 121, 129, 150, 163, 171, 189, 208, 242, 248, 254, 259, 281, 282, 302, 330, 351, 362, 374, 395, 409, 428, 448, 505, 527, 545, 561, 561, 565, 569, 573, 724, 739, 749, 758]}, "(0, 0, ζ)": {"ζ = 0": [0, 0, 0, 103, 103, 108, 150, 166, 166, 168, 242, 242, 260, 260, 260, 287, 307, 320, 337, 382, 382, 428, 428, 489, 489, 522, 522, 522, 592, 647, 653, 684, 684, 710, 733, 747], "ζ = 1/2": [28, 28, 93, 93, 98, 115, 153, 153, 155, 201, 228, 228, 245, 245, 252, 291, 304, 321, 368, 371, 371, 428, 428, 500, 500, 510, 532, 532, 585, 609, 666, 684, 684, 714, 736, 752], "ζ = 1": [42, 42, 66, 66, 91, 138, 138, 155, 210, 214, 214, 219, 233, 233, 246, 271, 290, 303, 366, 366, 426, 426, 454, 470, 508, 508, 541, 541, 577, 578, 667, 685, 685, 718, 738, 757]}}, "density_of_states": {"bin_width_cm-1": 40, "percent_of_modes": [1, 2, 5, 8, 8, 9, 10, 6, 4, 5, 7, 3, 5, 7, 6, 3, 2, 2, 7, 2], "percent_imaginary": "<0.1"}, "mean_frequency_cm-1": null, "zero_point_energy_meV_per_atom": null, "vibrational_entropy_J_per_K_mol_atoms": null, "isochoric_heat_capacity_J_per_K_mol_atoms": null}, "structure": {"cell": {"a": 5.041, "c": 10.462}, "sites": [["Zr", "2a", 0, 0, 0], ["Zr", "4d", 0, 0.5, 0.25], ["Ti", "2b", 0, 0, 0.5], ["O", "8i", 0.2073, 0.2073, 0.1572], ["O", "8i", 0.2222, 0.2222, 0.4085]], "relaxed_in": "r²SCAN", "starting_structure": "a calculated one from the Materials Project"}, "ground_state": {"method": "r²SCAN", "program": "our DFT code", "energy_above_hull_meV_per_atom": 22, "magnetic_order": "none"}, "notes_on_the_results": {"notes": ["The force constants are from frozen waves at 10 distinct wavevectors, on a superlattice that is at least 14 Å across. One more wave was calculated, where the interpolation was imaginary.", "There are imaginary modes at 1 of the 11 wavevectors that were calculated. The lowest calculated mode is 18i cm⁻¹ at q = (1/3, 0, 0). It has 46% of its kinetic energy on Zr and 45% on O. O moves furthest. So the crystal would probably distort at 0 K, unless zero-point motion prevents it. Heat can make such a structure stable, which harmonic phonons can't show.", "The sums over the modes don't count as values, since they need every mode to be real. With every imaginary mode taken as a real one of the same size, the sums over the zone give a mean frequency of 376 cm⁻¹, a zero-point energy of 69.9 meV per atom, and at 298 K an entropy of 18.3 and a heat capacity of 18.6 J/(K·mol of atoms).", "The dispersion's lines are in the reciprocal axes of the conventional cell, and run from Γ up to the wave that doubles the primitive cell. A point with * is interpolated, which is least sure for the lowest branches, and can make a real mode imaginary. At ζ = 0 the longitudinal modes have their shift for that direction. A mode with * that lies below the lowest calculated one may be the interpolation's own error. Here the interpolation may well make the lowest modes too soft."]}, "run_times": {"this_property": ["Our DFT code, r²SCAN single point, 16 runs (12 atoms): from 10 s (128 k-points) to 21 s (96 k-points) on 4 vCPUs (AMD EPYC), summing to 4.3 min.", "Our DFT code, r²SCAN single point, 111 runs: from 10 s (24 atoms, 64 k-points) to 62 s (72 atoms, 16 k-points) on 16 vCPUs (AMD EPYC), summing to 49 min.", "Our DFT code, r²SCAN DFPT permittivity and Born charges with their ground state (12 atoms, 75 k-points, further k-points of its own for the field's response): 14 s on 4 vCPUs (Intel Xeon 6975P-C).", "phonopy, phonon spectrum and thermal properties from given force constants (12 atoms): 5 s on 4 vCPUs (AMD EPYC).", "phonopy, phonon density of states from given force constants (12 atoms): 3 s on 4 vCPUs (AMD EPYC).", "phonopy, phonon dispersion from given force constants (12 atoms): 2 s on 4 vCPUs (AMD EPYC).", "Together these used 13 vCPU-hours."]}}